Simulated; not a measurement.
{"formula": "Mg2CdZnSe4", "space_group": "I-42m", "property": "point defect", "of": {"defect": "Al on Mg's site"}, "method": {"name": "HSE06 supercell at one k-point, with the atoms held where r²SCAN+rVV10 left them after a search in PBEsol, and corrected for its size", "program": "VASP 6.6.1, with our DFT code for the band gap and the permittivities, and pydefect 0.10.1 for the correction", "known_error": "Twenty donors' levels were 0.13 eV from measured ones on average, but the eight deeper than 0.1 eV were 0.3 off and the worst 1.2."}, "notes": ["Charges from +1 to −1 were calculated, in a supercell of 48 atoms whose images lie 11.0 Å apart. There, at one mean-value k-point, away from Γ, VASP relaxed eleven defect structures with PBEsol, and then, with r²SCAN+rVV10, the best at each charge that the defect held. A relaxation stops, often at its first step in the second functional, once it is predicted to gain under 4 meV more in the first or 8 meV in the second, and that gain is counted. One that runs out of steps may have up to 50 meV left. The size correction (after Kumagai and Oba) uses a static permittivity of 7.9 to 8.1 by axis.", "Only the nearest neighbours are listed, so longer bonds may be left out.", "The remaining notes are on the crystal's structure and ground state.", "The gap in r²SCAN+rVV10 is typically 20 to 30% too narrow, by our tests."], "caution": "Some of these results are doubtful; see the notes after them.", "structure": {"cell": {"a": 5.918, "c": 11.706}, "sites": [["Mg", "4d", 0, 0.5, 0.25], ["Cd", "2a", 0, 0, 0], ["Zn", "2b", 0, 0, 0.5], ["Se", "8i", 0.2359, 0.2359, 0.3755]], "relaxed_in": "r²SCAN+rVV10", "starting_structure": "a calculated one from the Alexandria database"}, "values": {"host_band_gap_eV": 2.71, "stable_charges": [1, 0], "transition_levels": [{"charges": "+1/0", "above_valence_band_eV": 2.68, "below_conduction_band_eV": 0.04, "kind": "shallow donor"}]}, "ground_state": {"method": "r²SCAN+rVV10", "program": "our DFT code", "energy_above_hull_meV_per_atom": 20, "magnetic_order": "none"}, "notes_on_the_results": {"notes": ["VASP then ran HSE06 on two of the defect's structures and on the perfect cell, with the atoms held. Those are the states that were stable in r²SCAN or might become so, and the hybrid hasn't tested any other charge. The valence-band top is the perfect cell's highest level, moved by r²SCAN's step from its k-point to the true top, and the gap of 2.7 eV is HSE06's by our DFT code.", "As the Fermi level rises through the gap, the defect's charge goes from +1 to 0. (+1/0) is shallow: no deeper state of its electron was found, and a hydrogen-like model with a calculated band mass of 0.18 free-electron masses binds it by roughly 0.038 eV. No negative state was found to be stable in the gap.", "Counting from the valence-band top, the study from r²SCAN+rVV10's energies, in the same gap, has (+1/0) shallow, about 0.038 eV from the conduction-band bottom by a hydrogen-like model.", "At a charge of +1, it has 4 Se at 2.42 Å, where Mg had 4 Se at 2.56 Å.", "In HSE06 some of the charge is in a band at a charge of 0, so that state is left out.", "These further numbers aren't settled. A state at a charge of 0 isn't counted, since some of the charge is in a band. If it is counted, then by HSE06's own states, at +1 and 0, (+1/0) lies 0.54 eV inside the conduction band. The energy of so spread an electron depends on the cell. At its one k-point, the perfect crystal's lowest empty level lies 0.96 eV above the conduction-band bottom, and the electron gains up to 0.11 eV by exchange with itself.", "A shallow level's depth isn't the hybrid's own, since the model takes its mass and permittivity from the study in r²SCAN. HSE06 often makes so wide a gap too narrow, by a few tenths of an eV or, in the widest, by over 2 eV, so levels may lie further from one edge or both than is given, and one just inside the true gap may be missed."]}, "run_times": {"this_property": ["Our DFT code, r²SCAN single point, 2 runs (8 atoms): 6 s (75 k-points) and 11 s (200 k-points) on 4 vCPUs.", "Our DFT code, r²SCAN single point with band energies, 3 runs (8 atoms): from 5 s (75 k-points, bands at 3 k-points) to 17 s (75 k-points, bands at 49 k-points) on 4 vCPUs, summing to 30 s.", "Our DFT code, HSE06 single point (8 atoms, 75 k-points): 55 s on 16 vCPUs (AMD EPYC).", "Our DFT code, r²SCAN DFPT Γ-point phonons, permittivity and Born charges with their ground state (8 atoms, 75 k-points, further k-points of its own for the field's response): 23 s on 16 vCPUs (AMD EPYC).", "pydefect, finite-size charge corrections, 11 runs: 3 s each on 4 vCPUs (AMD EPYC), summing to 33 s.", "Its runs, timed or not, include those on the perfect crystal, and the semilocal search for the defect's structures."]}}